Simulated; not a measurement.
{"formula": "V3CrMn2", "space_group": "P4/mmm", "property": "electric field gradients and quadrupole couplings", "method": {"name": "r²SCAN", "program": "dft", "known_error": "In our tests on 74 crystals, none a known magnet or with a U, 83 quadrupole couplings lay typically 10% from the measured ones, but small ones can be far off, and in four salts with nearly degenerate d orbitals Fe's Mössbauer splittings were mostly 1.6 to 3 times too large."}, "notes": ["The gradients are for atoms at rest. Vzz is the tensor's principal value of largest size. A coupling is the size of eQVzz/h, for the isotope's tabulated quadrupole moment Q (Stone, IAEA, INDC(NDS)-0833, 2021). A site's number counts its element's sites in the structure's order.", "The gradients are those of the magnetic state, whose order, uneven filling of the orbitals or slight distortion can give a site a gradient or an asymmetry that the structure's symmetry forbids. Where it makes a site's atoms differ, the largest is given. An NQR line leaves out the hyperfine field of that order, which would split it.", "The remaining notes are on the crystal's structure and ground state.", "r²SCAN puts the magnetic metals Cr, Fe and Co too low in energy beside many of their compounds, so one that has been made can seem unstable, most of all where that element is among its competing phases.", "r²SCAN can give a metal moments that are too large, or that the real one lacks, and can choose the wrong order.", "r²SCAN's large moments on V made several metals' volumes over 5% too large in our tests."], "caution": "Some of these results are doubtful; see the notes after them.", "values": {"sites": {"V1": {"Vzz_1e21_V_per_m2": 0.23, "asymmetry": 0.0, "Vzz_axis": "along c", "isotope": "51V", "quadrupole_coupling_size_MHz": 0.294, "highest_NQR_line_MHz": 0.063}, "V2": {"Vzz_1e21_V_per_m2": -0.06, "asymmetry": 0.0, "Vzz_axis": "along c", "isotope": "51V", "quadrupole_coupling_size_MHz": 0.08, "highest_NQR_line_MHz": 0.017}, "Cr": {"Vzz_1e21_V_per_m2": 2.06, "asymmetry": 0.0, "isotope": "53Cr", "quadrupole_coupling_size_MHz": 7.48, "highest_NQR_line_MHz": 3.74}, "Mn": {"Vzz_1e21_V_per_m2": -1.01, "asymmetry": 0.0, "isotope": "55Mn", "quadrupole_coupling_size_MHz": 8.05, "highest_NQR_line_MHz": 2.41}}}, "structure": {"cell": {"a": 2.952, "c": 8.826}, "sites": [["V", "1a", 0, 0, 0], ["V", "2g", 0, 0, 0.3344], ["Cr", "1d", 0.5, 0.5, 0.5], ["Mn", "2h", 0.5, 0.5, 0.1663]], "relaxed_in": "r²SCAN", "starting_structure": "a calculated one from the Alexandria database"}, "ground_state": {"method": "r²SCAN", "program": "dft", "energy_above_hull_meV_per_atom": 3, "magnetic_order": "ferrimagnetic"}, "notes_on_the_results": {"notes": ["By Löwdin's projections, V1's d orbitals hold 3.94 electrons, and dxy + dx²−y² − (dxz + dyz)/2 − dz² is +0.01, with z along the axis of Vzz; V2's d orbitals hold 3.93 electrons, and dxy + dx²−y² − (dxz + dyz)/2 − dz² is 0.00, with z along the axis of Vzz. These counts move charge from anions to cations, so they compare only between sites with like neighbours, and to about 0.03 electron. A positive imbalance makes Vzz more positive, but uneven p orbitals, which aren't counted, often outweigh it.", "At Cr and Mn, a coarser mesh of k-points may change the gradient by up to a quarter, or by 0.04 × 10²¹ V/m² where it is small."]}, "run_times": {"this_property": ["r²SCAN single point with electric field gradients, 2 runs (6 atoms, spin-polarised): 36 s (2,250 k-points) and 60 s (5,120 k-points) on 16 vCPUs (AMD EPYC).", "r²SCAN single point (6 atoms, 1,152 k-points, spin-polarised): 84 s on 4 vCPUs (AMD EPYC).", "Together these used 31 vCPU-minutes."]}}